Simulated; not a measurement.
{"formula": "SrYIn2", "space_group": "P4/mmm", "property": "relaxed structure and formation energy", "method": {"name": "r²SCAN", "program": "dft", "known_error": "On alloys and other crystals with few anions or none in our tests, it missed measured formation enthalpies by 0.05 eV per atom and volumes by 1.5% on average. Its competing phases and elements may have used any of our builds. Put on one zero, their energies agreed within 0.13 meV per atom in nine of ten, but about one magnetic run in fifty ended in another state."}, "notes": ["A learned potential took the relaxation's first steps, and DFT finished it. No distortion of lower symmetry was looked for, except any that an order of spins or orbitals brings, so the crystal may be unstable against one.", "The hull is built from a list of measured and predicted phases of these elements, in the same method. Most of those were relaxed by a learned potential and then loosely by DFT, which in a few left the potential's cell as it was.", "In our tests the cohesive energies of 22 transition metals missed by 0.4 eV per atom on average, and a compound carries its elements' errors in proportion.", "The states at the Fermi level are averaged over about 0.1 eV.", "The formation energy is relative to fcc Sr (ferromagnetic in r²SCAN, unlike the real metal; the moments lower that metal by about 8 meV per Sr atom), hcp Y (ferromagnetic in r²SCAN, unlike the real metal; the moments lower that metal by about 40 meV per Y atom) and tetragonal In.", "Our list of phases has no other structure of this formula, so none was compared."], "structure": {"cell": {"a": 3.903, "c": 7.805}, "sites": [["Sr", "1a", 0, 0, 0], ["Y", "1b", 0, 0, 0.5], ["In", "2h", 0.5, 0.5, 0.2788]], "relaxed_in": "r²SCAN", "before_relaxation": {"source": "a calculated one from the Alexandria database", "space_group": "P4/mmm", "cell": {"a": 3.894, "c": 7.912}, "sites": [["Sr", "1a", 0, 0, 0], ["Y", "1b", 0, 0, 0.5], ["In", "2h", 0.5, 0.5, 0.2761]]}}, "values": {"formation_energy_eV_per_atom": -0.574, "energy_above_hull_meV_per_atom": 18, "cohesive_energy_eV_per_atom": 3.25, "band_gap_eV": 0.0, "states_at_fermi_level_per_eV_per_atom": 0.55, "unenhanced_sommerfeld_coefficient_mJ_per_K2_per_mol_of_atoms": 1.3, "density_g_per_cm3": 5.67, "volume_Å3_per_atom": 29.73, "magnetic_order": "none", "dimensions_of_bonding": 3, "is_polar": false, "nearest_neighbours_Å": {"Y–In": 3.26, "Sr–In": 3.51}, "neighbours": {"Sr": "8 In at 3.51 Å, 2 Y at 3.90 Å and 4 Sr at 3.90 Å", "Y": "8 In at 3.26 Å, 2 Sr at 3.90 Å and 4 Y at 3.90 Å", "In": "4 Y at 3.26 Å, 1 In at 3.45 Å and 4 Sr at 3.51 Å"}, "lowest_mixture_of_other_formulas": [{"formula": "SrIn", "space_group": "Fdd2", "share_of_atoms": 0.5, "formation_energy_eV_per_atom": -0.564, "structure_is_from": "the Materials Project"}, {"formula": "YIn", "space_group": "Cmcm", "share_of_atoms": 0.5, "formation_energy_eV_per_atom": -0.621, "structure_is_by_analogy": true}], "energy_above_that_mixture_meV_per_atom": 18}, "notes_on_the_results": {"notes": ["The YIn in the mixture lies 17 meV per atom below a measured form, which is in space group Pm-3m (COD 1539397).", "The relaxed crystal is itself among the listed phases, one from Alexandria.", "No lower state came from starting with parallel or opposed spins."]}, "run_times": {"relaxation_and_ground_state": ["The learned potential PET-MAD, first guess at the structure, which DFT may not use (4 atoms): 11 s on 4 vCPUs (AMD EPYC).", "r²SCAN single point, 11 runs: from 6 s (4 atoms, 294 k-points, light settings) to 17 s (8 atoms, 192 k-points, spin-polarised, light settings) on 4 vCPUs (AMD EPYC), summing to 1.7 min.", "r²SCAN relaxation (4 atoms, 300 k-points, 4 steps): 9 s on 4 vCPUs (AMD EPYC).", "r²SCAN relaxation (4 atoms, 1,728 k-points, 5 steps): 13 s on 16 vCPUs (AMD EPYC).", "r²SCAN single point with band energies (4 atoms, 384 k-points, bands at 186 k-points): 10 s on 4 vCPUs (AMD EPYC).", "Together these used 12 vCPU-minutes."]}}